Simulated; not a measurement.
{"formula": "TiWMn2", "space_group": "Fm-3m", "property": "Bader charges", "method": {"name": "r²SCAN, with Bader's analysis of the density", "program": "our DFT code", "known_error": "In our tests on over 100 crystals, our DFT code's and VASP's mean charges of an element differed by 0.01 e in the median, and by about 0.3 e at most, in perchlorates, where our DFT code's match a calculation with all the electrons."}, "notes": ["A Bader charge is not an oxidation state: in a salt it's usually smaller, and in an alloy it also counts how the atoms share the space.", "Our own script averages the atoms' charges, and gives any maximum of the density on a bond between two like atoms of a non-metal or metalloid to those atoms.", "Electrons between the atoms, as in an electride, count as an atom's unless the density has a maximum there.", "The values leave out spin–orbit coupling."], "structure": {"cell": {"a": 5.927}, "sites": [["Ti", "4a", 0, 0, 0], ["W", "4b", 0.5, 0.5, 0.5], ["Mn", "8c", 0.25, 0.25, 0.25]], "relaxed_in": "r²SCAN", "starting_structure": "a calculated one from the Open Quantum Materials Database"}, "values": {"mean_charges_e": {"Ti": 1.34, "W": -0.3, "Mn": -0.52}, "mean_basin_volumes_Å3": {"Ti": 9.0, "W": 17.2, "Mn": 12.9}}, "ground_state": {"method": "r²SCAN", "program": "our DFT code", "energy_above_hull_meV_per_atom": 26, "magnetic_order": "none"}, "run_times": {"this_property": ["Our DFT code, r²SCAN single point with Bader charges (4 atoms, 16×16×16 k-mesh): 16 s on 4 vCPUs (AMD EPYC)."]}}